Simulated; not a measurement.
{"formula": "CrSbS4", "space_group": "C2/m", "property": "relaxed structure and formation energy", "method": {"name": "r²SCAN+rVV10", "program": "dft", "known_error": "On layered crystals in our tests, it missed measured formation enthalpies by 0.08 eV per atom and volumes by 1.9% on average. Its competing phases and elements may have used any of our builds. Put on one zero, their energies agreed within 0.13 meV per atom in nine of ten, but about one magnetic run in fifty ended in another state."}, "notes": ["The values with spin–orbit coupling rest on a further run, with no atom moved and the spins started along c. All the others leave it out.", "The hull is built from a list of measured and predicted phases of these elements, in the same method. Most of those were relaxed by a learned potential and then loosely by DFT, which in a few left the potential's cell as it was.", "In our tests the cohesive energies of 22 transition metals missed by 0.4 eV per atom on average, and a compound carries its elements' errors in proportion.", "A label such as S1 counts that element's sites, in the structure's order.", "Its gap is called direct or indirect in the zone of the magnetic cell, which is twice as large as the crystal's primitive cell and folds its bands.", "Without a U, the gap in r²SCAN+rVV10 of a compound with moments on an open d shell can be several times too narrow.", "r²SCAN+rVV10 can choose the wrong magnetic order, or give one to a crystal that really has none."], "structure": {"cell": {"a": 13.066, "b": 3.55, "c": 6.092, "beta": 116.8}, "sites": [["Cr", "2a", 0, 0, 0], ["Sb", "2d", 0, 0.5, 0.5], ["S", "4i", 0.1233, 0, 0.8015], ["S", "4i", 0.3851, 0, 0.7304]], "relaxed_in": "r²SCAN+rVV10", "before_relaxation": {"source": "a calculated one from the Open Quantum Materials Database", "space_group": "C2/m", "cell": {"a": 13.682, "b": 3.55, "c": 6.184, "beta": 116.38}, "sites": [["Cr", "2a", 0, 0, 0], ["Sb", "2d", 0, 0.5, 0.5], ["S", "4i", 0.1172, 0, 0.8039], ["S", "4i", 0.3913, 0, 0.7402]]}}, "values": {"formation_energy_eV_per_atom": -0.574, "energy_above_hull_meV_per_atom": 19, "cohesive_energy_eV_per_atom": 3.72, "band_gap_eV": 0.54, "gap_is_direct": false, "least_direct_gap_eV": 0.87, "density_g_per_cm3": 3.98, "volume_Å3_per_atom": 21.02, "magnetic_order": "antiferromagnetic", "kind_of_order_is_decided_in_this_method": true, "net_moment_μB_per_formula_unit": 0.0, "formation_energy_with_spin_orbit_eV_per_atom": -0.569, "band_gap_with_spin_orbit_eV": 0.53, "dimensions_of_bonding": 2, "is_polar": false, "nearest_neighbours_Å": {"Cr–S": 2.41, "Sb–S": 2.47}, "neighbours": {"Cr": "6 S (2 at 2.41 and 4 at 2.42 Å) [CrS₆ octahedron, angles 86 to 94°]", "Sb": "6 S (2 at 2.47 and 4 at 2.54 Å) [SbS₆ octahedron, angles 87 to 93°]", "S1": "1 Cr at 2.41 Å and 2 Sb at 2.54 Å", "S2": "2 Cr at 2.42 Å and 1 Sb at 2.47 Å"}, "shortest_distances_of_other_pairs_Å": {"Cr–Sb": 3.53, "Cr–Cr": 3.55, "Sb–Sb": 3.55}, "lowest_mixture_of_other_formulas": [{"formula": "CrSbS3", "space_group": "Pnma", "share_of_atoms": 0.833, "formation_energy_eV_per_atom": -0.712, "structure_is_from": "the Materials Project"}, {"formula": "S", "share_of_atoms": 0.167}], "energy_above_that_mixture_meV_per_atom": 19}, "notes_on_the_results": {"notes": ["DFT reaches this structure both by itself and after a learned potential has taken the relaxation's first steps. No distortion of lower symmetry was looked for, except any that an order of spins or orbitals brings, so the crystal may be unstable against one.", "Through its 6 S, Cr shares edges with 2 Cr and 4 Sb. Through its 6 S, Sb shares edges with 4 Cr and 2 Sb.", "The strongest bonds, judged by their lengths, form layers, and the shortest contact between those is S–S at 3.57 Å.", "The formation energy is relative to antiferromagnetic bcc Cr, rhombohedral Sb and orthorhombic S₈.", "Another structure of this formula, one built by analogy in space group P2/m, lies 2 meV per atom below the crystal, which counts as a tie, and has nearly the same volume."]}, "run_times": {"relaxation_and_ground_state": ["The learned potential PET-OMat, first guess at the structure, which DFT may not use (6 atoms): 16 s on 4 vCPUs (AMD EPYC).", "r²SCAN+rVV10 single point, 3 runs (6 atoms): from 9 s (60 k-points, spin-polarised) to 10 s (384 k-points, light settings) on 4 vCPUs (AMD EPYC), summing to 28 s.", "r²SCAN+rVV10 single point, 12 runs (spin-polarised, light settings): from 6 s (6 atoms, 432 k-points) to 15 s (24 atoms, 140 k-points) on 16 vCPUs (AMD EPYC), summing to 1.8 min.", "r²SCAN+rVV10 relaxation, 6 runs (spin-polarised): from 6 s (12 atoms, 225 k-points, 2 steps) to 23 s (6 atoms, 768 k-points, 6 steps) on 16 vCPUs (AMD EPYC), summing to 85 s.", "r²SCAN+rVV10 single point with band energies, 3 runs (12 atoms, spin-polarised): from 6 s (54 k-points, bands at 11 k-points) to 27 s (225 k-points, bands at 169 k-points) on 16 vCPUs (AMD EPYC), summing to 44 s.", "r²SCAN+rVV10+SOC single point with band energies (12 atoms, 54 k-points, bands at 11 k-points): 18 s on 16 vCPUs (AMD EPYC).", "Together these used 70 vCPU-minutes."]}}